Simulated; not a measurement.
{"formula": "YCuOS", "space_group": "Pmmn", "property": "relaxed structure and formation energy", "method": {"name": "r²SCAN", "program": "dft", "known_error": "On compounds other than oxides and halides in our tests, it missed measured formation enthalpies by 0.06 eV per atom and volumes by 1.6% on average. Its competing phases and elements may have used any of our builds. Put on one zero, their energies agreed within 0.13 meV per atom in nine of ten, but about one magnetic run in fifty ended in another state."}, "notes": ["A learned potential took the relaxation's first steps, and DFT finished it. No distortion of lower symmetry was looked for, except any that an order of spins or orbitals brings, so the crystal may be unstable against one.", "The hull is built from a list of measured and predicted phases of these elements, in the same method. Most of those were relaxed by a learned potential and then loosely by DFT, which in a few left the potential's cell as it was.", "In our tests the cohesive energies of 22 transition metals missed by 0.4 eV per atom on average, and a compound carries its elements' errors in proportion.", "r²SCAN puts Cu's and Ag's filled d levels too high, so such a compound's gap is typically 0.6 to 1.1 eV too narrow, and can close."], "structure": {"origin_choice": 2, "cell": {"a": 3.808, "b": 4.079, "c": 8.82}, "sites": [["Y", "2a", 0.25, 0.25, 0.1214], ["Cu", "2a", 0.25, 0.25, 0.5133], ["O", "2b", 0.25, 0.75, 0.0264], ["S", "2b", 0.25, 0.75, 0.6502]], "relaxed_in": "r²SCAN", "before_relaxation": {"source": "a calculated one from the Alexandria database", "space_group": "Pmmn", "origin_choice": 2, "cell": {"a": 3.82, "b": 4.094, "c": 8.797}, "sites": [["Y", "2a", 0.25, 0.25, 0.1227], ["Cu", "2a", 0.25, 0.25, 0.5147], ["O", "2b", 0.25, 0.75, 0.0271], ["S", "2b", 0.25, 0.75, 0.6501]]}}, "values": {"formation_energy_eV_per_atom": -2.209, "energy_above_hull_meV_per_atom": 71, "cohesive_energy_eV_per_atom": 5.66, "band_gap_eV": 1.66, "gap_is_direct": true, "least_direct_gap_eV": 1.66, "density_g_per_cm3": 4.86, "volume_Å3_per_atom": 17.12, "magnetic_order": "none", "dimensions_of_bonding": 3, "is_polar": false, "nearest_neighbours_Å": {"Y–O": 2.21, "Cu–S": 2.37}, "neighbours": {"Y": "4 O (2 at 2.21 and 2 at 2.31 Å) and 2 S at 2.77 Å", "Cu": "4 S (2 at 2.37 and 2 at 2.39 Å) and 4 Cu at 2.80 Å [CuS₄ tetrahedron, angles 106 to 119°]", "O": "4 Y (2 at 2.21 and 2 at 2.31 Å)", "S": "4 Cu (2 at 2.37 and 2 at 2.39 Å) and 2 Y at 2.77 Å"}, "shortest_distances_of_other_pairs_Å": {"Y–Cu": 3.46, "Y–Y": 3.52}, "lowest_mixture_of_other_formulas": [{"formula": "Y2O2S", "space_group": "P-3m1", "share_of_atoms": 0.625, "formation_energy_eV_per_atom": -3.516, "structure_is_from": "the Materials Project"}, {"formula": "Cu3S2", "space_group": "P-42_1m", "share_of_atoms": 0.312, "formation_energy_eV_per_atom": -0.267, "structure_is_by_analogy": true}, {"formula": "Cu", "share_of_atoms": 0.062}], "energy_above_that_mixture_meV_per_atom": 71}, "notes_on_the_results": {"notes": ["Through its 4 O and 2 S, Y shares edges with 6 Y and 1 Cu, and corners with 2 Y (Y–O–Y 135°) and 6 Cu. Through its 4 S, Cu shares edges with 1 Y and 4 Cu, and corners with 6 Y and 4 Cu (Cu–S–Cu 106 to 119°).", "The formation energy is relative to hcp Y (ferromagnetic in r²SCAN, unlike the real metal; the moments lower that metal by about 40 meV per Y atom), fcc Cu, O₂ molecules and orthorhombic S₈.", "Another structure of this formula, one built by analogy with a form of LaCuOS, in space group P4/nmm, lies 35 meV per atom below the crystal. That structure has a formation energy of −2.245 eV per atom and 15.1 Å³ per atom, and is listed with 8 atoms in its primitive cell. On its own mesh of k-points, that structure's gap is 1.9 eV in r²SCAN.", "No moments survive from a start with parallel spins.", "The band gap is direct, at Γ."]}, "run_times": {"relaxation_and_ground_state": ["The learned potential PET-MAD, first guess at the structure, which DFT may not use (8 atoms): 15 s on 4 vCPUs (AMD EPYC).", "r²SCAN single point, 2 runs (8 atoms): 12 s (252 k-points) and 14 s (64 k-points, spin-polarised) on 4 vCPUs (AMD EPYC).", "r²SCAN relaxation (8 atoms, 64 k-points, 5 steps): 12 s on 4 vCPUs (AMD EPYC).", "r²SCAN single point with band energies, 2 runs (8 atoms, 64 k-points): 6 s (bands at 4 k-points) and 12 s (bands at 102 k-points) on 4 vCPUs (AMD EPYC).", "Together these used 4.7 vCPU-minutes."]}}